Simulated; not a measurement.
{"formula": "LaPt2Si2", "space_group": "P4/nmm", "property": "Raman spectrum", "method": {"name": "harmonic modes at Γ, from force constants by perturbation theory in r²SCAN", "program": "The DFT code, with our own scripts for the modes and their symmetries", "known_error": "In our tests on 8 metals, half of 23 measured Raman lines were met within 2.1%, but three were 13 to 15% off."}, "notes": ["Only a few kinds of bond are examined in naming a mode's motion, so it may also stretch others.", "The lines' areas aren't calculated.", "The k-points can move a metal's low modes far: in our tests a denser mesh raised one by half in one metal, and made a large imaginary one real in another.", "Wavevectors q are in the reciprocal axes of the conventional cell.", "The values leave out spin–orbit coupling."], "caution": "Some of these results are doubtful; see the notes after them.", "structure": {"origin_choice": 2, "cell": {"a": 4.311, "c": 9.848}, "sites": [["La", "2c", 0.25, 0.25, 0.2565], ["Pt", "2a", 0.75, 0.25, 0], ["Pt", "2c", 0.25, 0.25, 0.6198], ["Si", "2b", 0.75, 0.25, 0.5], ["Si", "2c", 0.25, 0.25, 0.8718]], "relaxed_in": "r²SCAN", "starting_structure": "a calculated one from the Materials Project"}, "values": {"lines_allowed_by_symmetry": 10, "strongest_line_cm-1": null, "strongest_line_percent_of_area": null, "strongest_line_efficiency_1e-9_per_cm_per_sr": null, "total_efficiency_1e-9_per_cm_per_sr": null, "lines": [{"frequency_cm-1": 60, "symmetry": "Eg", "kinetic_energy_and_motion": "Pt 95%"}, {"frequency_cm-1": 77, "symmetry": "B1g", "kinetic_energy_and_motion": "Pt 100%"}, {"frequency_cm-1": 95, "symmetry": "Eg", "kinetic_energy_and_motion": "Pt 88%"}, {"frequency_cm-1": 102, "symmetry": "Eg", "kinetic_energy_and_motion": "La 95%"}, {"frequency_cm-1": 120, "symmetry": "A1g", "kinetic_energy_and_motion": "La 96%"}, {"frequency_cm-1": 130, "symmetry": "A1g", "kinetic_energy_and_motion": "Pt 94%"}, {"frequency_cm-1": 278, "symmetry": "B1g", "kinetic_energy_and_motion": "Si 100%; stretches Pt–Si"}, {"frequency_cm-1": 287, "symmetry": "Eg", "kinetic_energy_and_motion": "Si 94%; stretches Pt–Si"}, {"frequency_cm-1": 324, "symmetry": "Eg", "kinetic_energy_and_motion": "Si 91%; stretches Pt–Si"}, {"frequency_cm-1": 330, "symmetry": "A1g", "kinetic_energy_and_motion": "Si 97%; stretches Pt–Si"}], "optical_modes_by_where_symmetry_allows_them": {"Raman": "3A1g + 2B1g + 5Eg", "infrared": "4A2u + 4Eu"}}, "ground_state": {"method": "r²SCAN", "program": "dft", "energy_above_hull_meV_per_atom": 0, "magnetic_order": "none"}, "notes_on_the_results": {"notes": ["In r²SCAN the crystal has no gap, so any laser would be in resonance.", "Its harmonic spectrum, by frozen waves, has a mode of 35i cm⁻¹ at q = (1/4, 1/4, 1/4), so the crystal may distort at 0 K, and all of this is for the undistorted structure."]}, "run_times": {"this_property": ["r²SCAN DFPT Γ-point phonons with their ground state (10 atoms, 486 k-points): 4.9 min on 16 vCPUs (AMD EPYC)."]}}